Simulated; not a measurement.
{"property": "adsorption energy", "adsorbate": "O", "adsorbate_name": "oxygen atom", "adsorbate_formula": "O", "surface": "bare Nb(110)", "series": ["Adsorption of single atoms on bare Nb(110), changing the element", "Adsorption of OHx on bare Nb(110), changing the number of H", "Adsorption of O on the close-packed faces of bare metals, changing the metal"], "definition": "The energy of the slab with one adsorbate, less those of the relaxed clean slab and the free adsorbate, so that a negative one means binding. It has no zero-point, thermal or spin–orbit term.", "method": "Plane-wave PAW DFT, with a dipole correction and Gaussian smearing of 0.2 eV, extrapolated to none. r²SCAN+rVV10 relaxed the slabs at a cutoff of 570 eV with a Γ-centred 3×3 mesh. rev-vdW-DF2, vdW-DF2 and RPBE each relaxed the lowest structure and its references again, with no search of its own (so a looser form may be lower in it) and with the slab scaled to its own lattice, at 510 eV (570 for vdW-DF2). The free adsorbate is in a box, at Γ with 0.01 eV of smearing. The DFT code's cutoffs are the middle of a smooth edge, and its single points have its search for lower electronic states. The slab's runs have no spin, and that with the adsorbate was tested for a magnetic state.", "slab": "The slab was cut from the bulk crystal, with 4 atomic layers. The lowest 2 are held at the bulk's places. Its cell has 64 Nb, and one adsorbate on one side, which is 0.81 per nm².", "search": "The learned potential PET-MAD with D3 and another learned potential proposed poses from 128 starts and 8 further moves. DFT took a few steps in 2 trials, and went on to relax 1. The search didn't look for reactions with the surface or for sites beneath it, which may lie lower. Starts were put in contact, so a barrier may lie between the gas and a structure here.", "known_errors": "Against 21 measured energies of atoms, CH₃, CO and NO on late transition metals, most at a higher coverage than ours, r²SCAN+rVV10 failed our check. It missed them by 0.55 eV on average (23% of their mean), always binding too strongly, and changes between like cases by 0.14 eV (38%). The other methods' errors in the energies were 20% in rev-vdW-DF2, 8% in vdW-DF2 and 8% in RPBE. For CO and NO alone r²SCAN+rVV10's error was 51%, and it put CO on another site on 4 of 5 metals where it is measured on top. Against the RPA on its own structures, on Cu, Ru, Mo and TiN, r²SCAN+rVV10 bound molecules more strongly by 0.42 eV on average (44%, in 38 cases), and atoms and radicals by 0.45 eV (12%, in 17). rev-vdW-DF2 did so by 21% and 13%. In 70 random cases, two searches that were at least as thorough as this one differed by over 0.05 eV in five (by up to 1.2 eV, or about 50%), and in a sixth only one of them found a minimum with the molecule whole. So a lower structure is missed in a few per cent or more. In 25 cases, 1.3 to 2 times the area moved the energy by 0.02 eV on average (1%), and 0.19 at most. On ten metallic faces two more held layers moved CO's and O's energies by 0.06 eV on average (2%), and by 0.13 at most.", "adsorption_energy_eV": {"r²SCAN+rVV10": -7.99, "rev-vdW-DF2": -7.96, "vdW-DF2": -7.61, "RPBE": -7.38}, "the_same_from_half_of_O2_eV": {"r²SCAN+rVV10": -5.16, "rev-vdW-DF2": -4.88, "vdW-DF2": -4.92, "RPBE": -4.48}, "in_r²SCAN+rVV10": {"geometry": {"about": "A bond here is a distance within 0.4 Å of the sum of two covalent radii, or 0.3 Å with H.", "binding": "It is bonded to 3 Nb of the surface, in a hollow with no atom of the next layer beneath it.", "bonds_to_the_surface": {"adsorbate O to surface Nb": {"ang": [2.02, 2.03, 2.1], "bond_index_ICOBI": [0.64, 0.64, 0.5]}}, "height_of_its_lowest_O_over_the_outermost_Nb_ang": 1.12, "largest_move_in_the_slab_but_for_H_ang": {"Nb": 0.27}, "shortest_distance_to_its_periodic_images_ang": 11.41}, "parts_of_the_energy_eV": {"straining_the_slab": 0.28, "joining_the_two_in_those_shapes": -8.27}, "rVV10's_term_within_the_whole_eV": -0.08, "bader_charges_e": {"net_on_the_adsorbate's_atoms": -1.24, "at_its_closest_bonds_before_and_after": {"surface Nb": [-0.11, 0.39]}}, "work_function_clean_and_covered_eV": [4.67, 4.6], "d_band_centre_of_the_clean_site_from_the_fermi_level_eV": {"Nb": 0.98}, "moments_muB": {"free_adsorbate": 2.0, "clean_slab": 0.0, "slab_with_the_adsorbate": 0.0, "of_which_on_the_adsorbate_by_hirshfeld": 0.0}, "vibrations": {"about": "Harmonic and unscaled. The slab is fixed but for atoms bonded to the adsorbate (unless 6.5 or more times as heavy as their partner), so some modes are partly the slab's. The zero-point change is with all of it fixed. The adsorbed list has only modes with over 12% of their kinetic energy on the adsorbate. Modes against the surface are rough, and those under 100 cm⁻¹ aren't listed.", "adsorbed_per_cm": [501], "change_of_zero_point_energy_on_adsorption_eV": 0.07}, "structure": {"about": "In Å, from the slab's nearest atom, with z along the outward normal.", "cell_ang": [[11.411, 0.0, 0.0], [-3.804, 10.758, 0.0], [0.0, 0.0, 24.0]], "adsorbate": ["O -1.49 -0.87 1.06"], "nearest_atoms_of_the_slab": ["Nb 0.00 0.00 0.00", "Nb -1.81 -2.56 -0.01", "Nb -2.98 0.19 0.03", "Nb -0.89 -1.29 -2.29", "Nb 1.14 -2.73 -0.10", "Nb -4.70 -2.64 -0.12", "Nb -0.88 2.75 -0.12", "Nb -3.75 -1.28 -2.27", "Nb -1.86 1.40 -2.27", "Nb -5.76 0.10 -0.04"]}}, "as_the_other_functionals_relaxed_it": {"rev-vdW-DF2": {"lattice_longer_by_percent": 0.0, "bond_from_its_O_to_Nb_ang": 2.04}, "vdW-DF2": {"lattice_longer_by_percent": 2.6, "bond_from_its_O_to_Nb_ang": 2.08}, "RPBE": {"lattice_longer_by_percent": 1.1, "bond_from_its_O_to_Nb_ang": 2.05}}, "orbital_levels_from_the_vacuum_eV": {"about": "An empty level within 1.2 eV of the vacuum is left out.", "r²SCAN+rVV10": {"free_adsorbate": {"highest_filled": -7.89, "lowest_empty": -5.43}}}, "runs_below": "They are those on the slab with its adsorbate, and any that ran out of memory. The references' had like inputs, and are left out with their warnings. The first steps were stopped after six on purpose, which the DFT code can call a failure.", "run_times": ["relaxations with a learned potential, and not DFT (65 atoms): 7 s on one shared H100.", "search for poses with the learned potential PET-MAD-S 1.6.0 and D3 (65 atoms): 319 s on 16 vCPUs (AMD EPYC).", "r²SCAN+rVV10 first steps from several poses in the DFT code (65 atoms): 632 s on 8 vCPUs (AMD EPYC).", "r²SCAN+rVV10 forces at displaced structures, for vibrations, in the DFT code (65 atoms): 2,996 s on 8 vCPUs (AMD EPYC).", "r²SCAN+rVV10 single point (65 atoms): 844 s on 16 vCPUs (AMD EPYC).", "rev-vdW-DF2 relaxation (65 atoms): 205 s on 8 vCPUs (Intel Xeon).", "rev-vdW-DF2 single point (65 atoms): 109 s on 8 vCPUs (AMD EPYC).", "vdW-DF2 relaxation (65 atoms): 298 s on 8 vCPUs (Intel Xeon).", "vdW-DF2 single point (65 atoms): 121 s on 8 vCPUs (AMD EPYC).", "RPBE relaxation (65 atoms): 162 s on 8 vCPUs (AMD EPYC).", "RPBE single point (65 atoms): 84 s on 8 vCPUs (AMD EPYC)."]}